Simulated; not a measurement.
{"material": "amorphous SiO₂/largely crystalline HfO₂ with an oxide layer of Bi, at 3.6×10¹⁴ cations/cm²", "family": "thinner and thicker dipole layers between amorphous silica and largely crystalline hafnia", "design": {"dopant": "Bi", "codopant": null, "share": 50, "cations": 4}, "added_cations_1e14_per_cm2": {"Bi": 3.63}, "method": "Learned potentials made this structure. NEP89 quenched the two films, and PET-MAD relaxed them, and then, with every mass set to 25 u, melted the middle of the stack at 5000 K, held it at 3200 K for 4.5 ps, cooled it to 1400 K in 9 ps and then to 100 K, and relaxed it. r²SCAN at 500 eV (PAW, Γ point, dipole correction) then relaxed it for up to 12 steps, towards 0.12 eV/Å. Atoms tagged 0 stayed where the potentials put them, and those tagged 2 moved as one body. The undoped stacks' and crystalline oxides' values were calculated beforehand in the DFT code, with the same PAW files. A threshold shift is the vacuum step of a blank, which is the same stack with a layer of HfO₂, less this stack's. The blank's layer has as many cations as this one. What HSE06 adds to the blank is taken from a blank with eight. No cell was tested for whether bonds still join the silica to the hafnia.", "check_against_measurements": "At this dose the method failed its check. With La, Al and Y, mean shifts from the blank were 0.165 V off, where predicting no shift gives 0.166, though the three came out in the measured order. From the stack with no layer, which wasn't the check's zero, they were 0.05 V off. The measured values were interpolated or scaled from other doses, and the other elements and quantities are unchecked at this one. No measured shift was compared for Bi.", "limits": "There is no silicon channel, gate metal or fixed charge, and the layer was put at the interface by hand. The potentials have no explicit long-range electrostatics. PET-MAD's energies favour large dipoles more than r²SCAN's do, so it probably exaggerates differences between layers. The slab's free faces can set its gap. The melt's height is fixed by an assumed volume for each oxide, which the added thickness mostly repeats.", "note": "This is one small glass. Its step scatters from glass to glass by 0.6 to 1.2 V, depending on the layer, so only the mean of many is a prediction. A state's shares are as the DFT code divides it among the atoms, and another division would give other shares.", "zero_of_the_shifts": "The blank only adds HfO₂ to HfO₂, which should shift nothing, yet its vacuum step lies 0.21 ± 0.05 V from that of the stack with no layer, for an unknown cause. So the zero of these shifts is unsure by about that much, and those from the blank were mostly more negative than the measured ones.", "threshold_shift_of_all_cells_V": {"mean": -0.483, "standard_error": 0.069, "cells": 128, "mean_from_the_stack_with_no_layer": -0.269}, "r2SCAN": {"vacuum_step_hafnia_less_silica_eV": -0.963, "slab_gap_eV": 3.36, "highest_filled_state_shares": {"Si": 0.0, "O": 0.9, "Hf": 0.04, "Bi": 0.06}, "lowest_empty_state_shares": {"Si": 0.01, "O": 0.4, "Hf": 0.02, "Bi": 0.57}, "threshold_shift_V": -0.973, "largest_force_left_eV_per_angstrom": 0.088, "dopants": {"Bi": {"effective_coordination_number": 3.29, "oxygen_bond_angstrom": 2.147, "share_of_its_oxygens_on_Si": 0.4, "share_of_its_oxygens_on_Hf": 0.6}}, "Si_O_Si_bridges": 45, "oxygens_on_one_Si": 6, "O_O_bonds": 0}, "structure_from_the_learned_potentials": {"cell_angstrom": [10.5, 10.5, 28.0], "elements": "Si O O O O Si Si O O O Si O Si O O Si Si O Si Si O O O O O O O Si O O Si O O O O O O O Si O Si Si O O Si O Si O O O O Si O O O O Si O O O Si O O Si O O Si O O Si Si Si O Hf Hf O O O O O O O O Hf O Hf O O O O O Hf O Hf O Hf O O O O O Hf Hf O O Hf Hf O O O O O Hf Hf O O O O Hf Hf O O O O Hf Hf O O O O Hf Hf O O Hf Hf O Hf Hf O O O Hf O O O Bi Bi Bi O Bi O O O", "tags": "0000010110110111001010101011001011000011011001010110110111100001101001002212221211111122212121211221211122121112221111221221121112222221122122111111111111", "positions_angstrom": [[2.89, 8.423, 5.703], [7.888, 6.806, 6.051], [8.286, 2.009, 7.03], [9.665, 8.575, 5.555], [4.387, 8.602, 5.128], [10.105, 1.395, 15.258], [6.776, 9.222, 8.584], [4.174, 3.439, 9.691], [0.074, 4.91, 12.363], [8.072, 8.752, 7.721], [9.205, 0.409, 12.329], [0.215, 6.006, 10.075], [1.938, 3.24, 6.77], [7.27, 10.495, 9.495], [7.976, 8.769, 14.374], [9.476, 5.039, 9.635], [1.843, 8.073, 8.244], [3.144, 2.26, 6.29], [8.186, 8.235, 12.871], [1.388, 6.0, 6.245], [6.131, 2.098, 10.465], [4.971, 0.527, 5.538], [1.998, 9.411, 12.214], [1.742, 9.541, 5.346], [9.973, 3.492, 9.718], [8.966, 5.626, 8.239], [8.975, 6.857, 12.729], [8.93, 5.299, 12.312], [0.643, 9.047, 7.703], [0.4, 2.81, 6.466], [0.133, 2.011, 9.951], [2.182, 4.626, 6.007], [4.147, 7.872, 11.368], [8.349, 5.158, 10.803], [7.006, 9.18, 5.293], [5.868, 2.868, 5.982], [1.496, 6.551, 7.776], [10.315, 5.756, 5.947], [2.542, 8.179, 11.35], [6.168, 8.172, 9.669], [8.16, 8.385, 6.126], [6.663, 0.651, 10.87], [7.65, 0.868, 12.142], [10.125, 0.452, 6.075], [8.85, 5.644, 6.616], [1.722, 2.108, 10.353], [0.329, 9.528, 6.165], [2.097, 8.279, 9.801], [4.987, 1.571, 8.041], [8.33, 4.385, 13.448], [1.875, 6.845, 12.023], [9.874, 1.693, 7.047], [10.017, 1.179, 11.178], [5.468, 10.144, 11.327], [2.157, 7.042, 5.268], [6.679, 8.017, 12.246], [5.598, 8.523, 11.153], [2.295, 4.589, 10.87], [9.135, 9.306, 12.076], [5.635, 9.435, 7.458], [4.702, 1.822, 6.449], [6.578, 3.609, 8.344], [3.113, 8.473, 7.32], [1.137, 5.591, 11.34], [9.863, 0.675, 13.8], [1.97, 3.516, 8.355], [2.579, 3.394, 9.832], [10.328, 1.296, 8.532], [8.047, 4.34, 6.152], [5.478, 2.693, 9.128], [7.188, 3.207, 6.874], [5.518, 9.542, 5.844], [3.472, 2.08, 21.045], [10.471, 0.61, 22.438], [1.739, 7.464, 17.469], [6.967, 2.08, 21.049], [5.216, 4.567, 22.814], [5.222, 7.008, 22.865], [5.266, 8.736, 19.211], [5.223, 9.817, 22.811], [9.802, 0.619, 16.673], [5.495, 7.45, 15.544], [8.668, 8.711, 19.124], [3.416, 10.143, 18.704], [1.159, 1.866, 15.389], [0.084, 4.79, 18.753], [10.468, 4.608, 20.858], [10.466, 7.331, 21.052], [10.476, 9.859, 20.853], [10.49, 3.308, 17.362], [1.724, 9.814, 22.809], [5.216, 7.421, 17.64], [3.468, 4.608, 20.859], [3.469, 4.837, 18.72], [10.469, 2.082, 21.051], [7.001, 4.891, 18.794], [1.684, 8.747, 19.164], [3.469, 7.329, 21.055], [8.717, 4.567, 22.813], [8.878, 5.923, 18.894], [6.974, 7.327, 21.046], [1.885, 2.278, 17.293], [8.848, 7.195, 17.302], [5.119, 5.944, 19.056], [1.723, 1.756, 22.861], [3.472, 0.61, 22.436], [5.222, 2.203, 17.64], [8.715, 7.012, 22.872], [6.893, 8.881, 17.112], [8.964, 2.572, 15.408], [8.675, 3.458, 19.202], [3.475, 9.854, 20.854], [6.97, 5.861, 22.442], [8.718, 3.197, 21.34], [5.182, 3.44, 19.227], [6.853, 1.032, 17.14], [6.943, 6.423, 17.536], [0.203, 6.078, 17.138], [6.968, 0.612, 22.44], [8.719, 8.447, 21.337], [8.714, 0.765, 18.943], [1.717, 4.564, 22.813], [8.723, 9.82, 22.805], [8.603, 6.151, 15.647], [8.552, 2.246, 17.513], [1.719, 8.445, 21.337], [10.481, 8.594, 17.194], [1.545, 0.714, 18.533], [3.536, 3.507, 17.145], [5.217, 1.76, 22.868], [5.218, 3.2, 21.34], [5.222, 8.445, 21.338], [1.713, 7.006, 22.867], [6.97, 9.857, 20.856], [10.464, 5.86, 22.443], [6.976, 10.112, 18.742], [1.82, 3.43, 19.148], [1.72, 3.198, 21.338], [3.466, 5.859, 22.445], [3.494, 8.759, 17.297], [8.717, 1.76, 22.867], [6.97, 4.605, 20.858], [10.337, 9.995, 18.635], [4.021, 8.821, 14.041], [3.601, 1.013, 17.084], [6.894, 3.537, 17.281], [9.802, 4.647, 15.016], [2.148, 9.632, 14.308], [3.738, 6.721, 14.66], [1.829, 6.011, 18.975], [6.161, 9.447, 15.152], [3.515, 6.237, 16.98], [5.195, 0.74, 19.041], [1.899, 7.686, 15.262]]}, "structure_after_r2SCAN": {"cell_angstrom": [10.5, 10.5, 28.0], "elements": "Si O O O O Si Si O O O Si O Si O O Si Si O Si Si O O O O O O O Si O O Si O O O O O O O Si O Si Si O O Si O Si O O O O Si O O O O Si O O O Si O O Si O O Si O O Si Si Si O Hf Hf O O O O O O O O Hf O Hf O O O O O Hf O Hf O Hf O O O O O Hf Hf O O Hf Hf O O O O O Hf Hf O O O O Hf Hf O O O O Hf Hf O O O O Hf Hf O O Hf Hf O Hf Hf O O O Hf O O O Bi Bi Bi O Bi O O O", "tags": "0000010110110111001010101011001011000011011001010110110111100001101001002212221211111122212121211221211122121112221111221221121112222221122122111111111111", "positions_angstrom": [[2.89, 8.423, 5.703], [7.888, 6.806, 6.051], [8.286, 2.009, 7.03], [9.665, 8.575, 5.555], [4.387, 8.602, 5.128], [9.96, 1.274, 15.312], [6.776, 9.222, 8.584], [4.156, 3.418, 9.698], [0.054, 4.905, 12.378], [8.072, 8.752, 7.721], [9.153, 0.363, 12.334], [0.206, 5.991, 10.079], [1.938, 3.24, 6.77], [7.263, 10.498, 9.487], [7.854, 8.681, 14.434], [9.46, 5.034, 9.646], [1.843, 8.073, 8.244], [3.144, 2.26, 6.29], [8.105, 8.186, 12.923], [1.388, 6.0, 6.245], [6.129, 2.103, 10.461], [4.971, 0.527, 5.538], [1.93, 9.38, 12.249], [1.742, 9.541, 5.346], [9.943, 3.476, 9.736], [8.966, 5.626, 8.239], [8.892, 6.802, 12.808], [8.906, 5.258, 12.336], [0.643, 9.047, 7.703], [0.4, 2.81, 6.466], [0.101, 1.991, 9.968], [2.182, 4.626, 6.007], [4.112, 7.891, 11.35], [8.339, 5.163, 10.815], [7.006, 9.18, 5.293], [5.868, 2.868, 5.982], [1.496, 6.551, 7.776], [10.315, 5.756, 5.947], [2.507, 8.176, 11.363], [6.167, 8.169, 9.664], [8.16, 8.385, 6.126], [6.64, 0.647, 10.856], [7.611, 0.847, 12.136], [10.125, 0.452, 6.075], [8.85, 5.644, 6.616], [1.693, 2.094, 10.356], [0.329, 9.528, 6.165], [2.071, 8.276, 9.805], [4.987, 1.571, 8.041], [8.307, 4.277, 13.419], [1.866, 6.823, 12.028], [9.874, 1.693, 7.047], [9.978, 1.127, 11.177], [5.437, 10.145, 11.292], [2.157, 7.042, 5.268], [6.62, 8.007, 12.25], [5.566, 8.522, 11.138], [2.266, 4.566, 10.876], [9.068, 9.253, 12.133], [5.635, 9.435, 7.458], [4.702, 1.822, 6.449], [6.578, 3.609, 8.344], [3.113, 8.473, 7.32], [1.115, 5.576, 11.349], [9.764, 0.629, 13.816], [1.97, 3.516, 8.355], [2.558, 3.376, 9.837], [10.328, 1.296, 8.532], [8.047, 4.34, 6.152], [5.472, 2.696, 9.128], [7.188, 3.207, 6.874], [5.518, 9.542, 5.844], [3.285, 1.892, 21.119], [10.284, 0.421, 22.512], [1.554, 7.276, 17.542], [6.78, 1.891, 21.123], [5.029, 4.379, 22.889], [5.035, 6.82, 22.94], [5.085, 8.558, 19.273], [5.036, 9.628, 22.885], [9.619, 0.446, 16.682], [5.337, 7.252, 15.617], [8.476, 8.525, 19.194], [3.234, 9.949, 18.779], [1.015, 1.731, 15.466], [-0.095, 4.599, 18.833], [10.281, 4.419, 20.932], [10.279, 7.143, 21.126], [10.29, 9.67, 20.928], [10.318, 3.111, 17.459], [1.537, 9.625, 22.883], [5.038, 7.235, 17.713], [3.282, 4.42, 20.933], [3.288, 4.652, 18.801], [10.282, 1.894, 21.126], [6.813, 4.7, 18.871], [1.509, 8.558, 19.235], [3.283, 7.14, 21.129], [8.53, 4.379, 22.887], [8.704, 5.729, 18.968], [6.787, 7.138, 21.12], [1.712, 2.09, 17.384], [8.673, 6.998, 17.388], [4.924, 5.773, 19.129], [1.537, 1.567, 22.935], [3.285, 0.421, 22.51], [5.039, 2.013, 17.72], [8.528, 6.823, 22.946], [6.713, 8.702, 17.177], [8.82, 2.462, 15.471], [8.485, 3.267, 19.267], [3.289, 9.665, 20.928], [6.783, 5.673, 22.516], [8.531, 3.009, 21.414], [5.002, 3.265, 19.299], [6.67, 0.842, 17.207], [6.77, 6.244, 17.634], [0.022, 5.881, 17.205], [6.782, 0.423, 22.514], [8.532, 8.259, 21.411], [8.544, 0.581, 18.986], [1.53, 4.375, 22.888], [8.536, 9.632, 22.879], [8.414, 5.963, 15.712], [8.37, 2.072, 17.566], [1.532, 8.256, 21.411], [10.295, 8.407, 17.279], [1.352, 0.52, 18.605], [3.355, 3.32, 17.226], [5.03, 1.572, 22.942], [5.032, 3.011, 21.414], [5.036, 8.257, 21.412], [1.526, 6.818, 22.941], [6.783, 9.669, 20.931], [10.278, 5.671, 22.517], [6.795, 9.934, 18.817], [1.648, 3.243, 19.228], [1.533, 3.009, 21.412], [3.28, 5.671, 22.519], [3.313, 8.574, 17.361], [8.53, 1.572, 22.941], [6.784, 4.416, 20.932], [10.156, 9.806, 18.722], [3.838, 8.612, 14.119], [3.416, 0.816, 17.172], [6.709, 3.354, 17.355], [9.675, 4.517, 15.073], [1.979, 9.44, 14.376], [3.565, 6.52, 14.752], [1.648, 5.831, 19.048], [6.003, 9.259, 15.225], [3.328, 6.05, 17.038], [5.016, 0.566, 19.124], [1.711, 7.493, 15.332]]}, "run_times": ["melt and quench of 2 cells with the learned potential PET-MAD, 64 runs (154 atoms): 1,754 to 5,091 s each on 4 vCPUs (AMD EPYC, Intel Xeon).", "r²SCAN relaxation, 128 runs (154 atoms): 95 to 1,143 s each on 16 vCPUs (AMD EPYC, Intel Xeon).", "HSE06 single point, 4 runs (154 atoms): 344 to 1,081 s each on 16 vCPUs (AMD EPYC, Intel Xeon)."]}